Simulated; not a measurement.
{"material": "NiSb on Ge(110)", "family": "metallic compounds on silicon and germanium", "design": {"semiconductor": "Ge", "face": "(110)", "contact": "NiSb"}, "name": "NiSb on Ge(110)", "semiconductor": "Ge", "semiconductor_face": "(110)", "contact": "NiSb", "contact_structure": "NiAs type", "contact_space_group": "P6_3/mmc", "spin": "none, so any magnetic order is left out", "terminating_element": null, "segregated_element": null, "method": "Periodic cells of alternating semiconductor and contact, each with two interfaces and its own orientation of the contact, which takes the strain. The learned potential PET-MAD chose each cell's endings and arrangement. Our DFT code then relaxed all but the semiconductor's middle in r²SCAN (PAW, 480 eV). A barrier joins r²SCAN's Fermi level to the bulk's HSE06 band edges through the electrostatic potential in that middle, with spin–orbit coupling in the valence edge. It and the interface energy are means of the cell's two interfaces. The interface energy is against the bulk semiconductor and the strained contact, whose strain energy is the learned potential's, at the chemical potentials given, which are in the middle of any range that is left free, and against the pure element for any added atoms. That with no reservoir has each cell at the potentials that favour it least, of those that the two crystals allow. A relaxation has settled once its forces are under 0.12 eV/Å and the next step promises under 0.03 eV, or once they are under 0.35 eV/Å and two steps have gained under 0.03 eV.", "check_against_measurements": {"summary": "This method failed its comparison with measurements on such contacts. Against published barriers of 12 compound contacts on Si and Ge, half of them sputtered nitrides and most with one reading, it was 0.30 eV off (root mean square). The difference between two contacts was 0.36 eV off, which is worse than the 0.26 eV of predicting none, and had the right sign in only 7 of 18 pairs that differ by 0.2 eV or more. Three of the nitrides, including the worst miss, had an amorphous layer at the interface, which the calculation lacks, but it fails without them too. SiGe and interface energies are unchecked. So these values are this method's, and aren't known to be a real contact's.", "properties": {}}, "known_limit": "In the comparison with measurements, six of the seven contacts on Ge whose electron barriers were calculated under 0.35 eV measure 0.49 to 0.60 eV. So a low calculated electron barrier on Ge, or a high one for holes, is probably not a real contact's.", "notes": ["with one cell, the barrier is that of the arrangement found, and another search could give a different one", "every interface is clean and at 0 K; the search lets the outer 3 to 4 Å of each crystal mix, which for a reactive metal can take up most or all of the contact, as that may be only 11 Å thick", "the search is short and can miss the lowest arrangement, and the barriers have no image lowering or band bending", "the k-mesh is shifted to leave out the zone's centre, so states at a band's very edge aren't sampled; a negative barrier means that the Fermi level lies in the band, and its size is rough", "VASP supplied the band edges' small steps from the k-mesh to the true extrema, and the spin–orbit shift"], "caution": "Some of these results are doubtful; see the notes after them.", "electron_barrier_eV": 0.66, "hole_barrier_eV": -0.01, "hse06_band_gap_eV": 0.65, "interface_energy_J_per_m2": 0.87, "interface_energy_with_no_reservoir_J_per_m2": 1.1, "values_are": "means over the cells", "cells_without_a_result": 0, "barrier_standard_error_eV": 0.14, "barrier_standard_error_is": "from the 0.14 eV by which such a contact's cells usually scatter", "chemical_potentials_against_the_elements_eV": {"Ge": 0.0, "Ni": -0.25, "Sb": -0.25}, "cells": [{"contact_face": "(0001)", "contact_strains_percent": [4.2, -6.6], "area_angstrom2": 91.1, "formula": "Ge104Ni45Sb35", "electron_barrier_eV": 0.66, "hole_barrier_eV": -0.01, "interface_energy_J_per_m2": 0.87, "k_mesh": [4, 2, 1], "largest_force_eV_per_angstrom": 0.08, "relaxation_settled": true, "thickest_mixed_layer_angstrom": 0.4, "contact_atoms": 80, "contact_atoms_over_3.6_angstrom_from_the_semiconductors": 49, "structure_from_the_learned_potential": {"lattice_angstrom": [[4.013, 5.676, 0.0], [-12.04, 5.676, 0.0], [-3.37, 0.088, 40.163]], "species": ["Ni", "Ni", "Ni", "Ni", "Ni", "Ni", "Ni", "Sb", "Sb", "Sb", "Sb", "Sb", "Sb", "Sb", "Ni", "Ni", "Ni", "Ni", "Ni", "Ni", "Ge", "Ge", "Ge", "Ni", "Ge", "Ni", "Ge", "Ge", "Ni", "Ge", "Ge", "Ge", "Ge", "Ge", "Ge", "Ge", "Ge", "Ge", "Ge", "Ge", "Ge", "Ge", "Ge", "Ge", "Ge", "Ge", "Ge", "Ge", "Ge", "Ge", "Ge", "Ge", "Ge", "Ge", "Ge", "Ge", "Ge", "Ge", "Ge", "Ge", "Ge", "Ge", "Ge", "Ge", "Ge", "Ge", "Ge", "Ge", "Ge", "Ge", "Ge", "Ge", "Ge", "Ge", "Ge", "Ge", "Ge", "Ge", "Ge", "Ge", "Ge", "Ge", "Ge", "Ge", "Ge", "Ge", "Ge", "Ge", "Ge", "Ge", "Ge", "Ge", "Ge", "Ge", "Ge", "Ge", "Ge", "Ge", "Ge", "Ge", "Ge", "Ge", "Ge", "Ge", "Ge", "Ge", "Ge", "Ge", "Ge", "Ge", "Ge", "Ge", "Ge", "Ge", "Ge", "Ge", "Ge", "Ge", "Ge", "Ge", "Ge", "Ge", "Ge", "Ni", "Ge", "Ni", "Ge", "Ge", "Ge", "Ni", "Ni", "Ni", "Ni", "Ni", "Ni", "Sb", "Sb", "Sb", "Sb", "Sb", "Sb", "Sb", "Ni", "Ni", "Ni", "Ni", "Ni", "Ni", "Ni", "Sb", "Sb", "Sb", "Sb", "Sb", "Sb", "Sb", "Ni", "Ni", "Ni", "Ni", "Ni", "Ni", "Ni", "Sb", "Sb", "Sb", "Sb", "Sb", "Sb", "Sb", "Ni", "Ni", "Ni", "Ni", "Ni", "Ni", "Ni", "Sb", "Sb", "Sb", "Sb", "Sb", "Sb", "Sb"], "cartesian_positions_angstrom": [[-2.414, 5.53, -16.315], [-2.996, 1.468, -16.276], [-5.92, 3.914, -16.267], [-8.715, 6.326, -16.245], [0.473, 3.075, -16.235], [-5.282, 7.943, -16.231], [-8.149, 10.372, -16.199], [-4.557, 5.745, -15.007], [-1.707, 3.39, -14.991], [-1.168, 7.433, -14.984], [-10.934, 6.563, -14.933], [-7.44, 8.25, -14.896], [1.754, 4.979, -14.898], [-8.106, 4.182, -14.856], [-2.999, 1.464, -13.708], [-2.268, 5.552, -13.69], [-8.727, 6.481, -13.657], [-5.829, 3.837, -13.648], [-5.219, 7.831, -13.603], [0.452, 3.187, -13.557], [-3.64, 3.546, -12.73], [-0.176, 5.273, -12.615], [-6.652, 6.055, -12.656], [-11.137, 6.569, -12.45], [-2.877, 7.665, -12.41], [-4.376, 5.664, -12.416], [-9.597, 8.337, -12.347], [-1.187, 1.878, -12.346], [-7.966, 4.167, -12.257], [-7.866, 10.086, -12.015], [-5.856, 8.77, -11.564], [-8.068, 5.443, -10.209], [-0.005, 5.791, -10.169], [-9.951, 7.058, -10.128], [-4.023, 5.657, -10.079], [-2.062, 7.14, -10.06], [-1.992, 1.514, -10.01], [-0.017, 0.049, -9.949], [-6.072, 7.003, -9.859], [0.026, 4.32, -8.125], [2.01, 2.824, -8.09], [-4.028, 4.259, -8.054], [-2.018, 8.518, -8.034], [-8.034, 4.248, -8.033], [-1.988, 2.903, -8.008], [-8.023, 9.914, -7.986], [-6.033, 8.52, -7.954], [-6.02, 7.095, -6.02], [-2.007, 7.095, -6.02], [-10.033, 7.095, -6.02], [-2.007, 1.419, -6.02], [-8.027, 5.676, -6.02], [-4.013, 5.676, -6.02], [0.0, 0.0, -6.02], [0.0, 5.676, -6.02], [-8.027, 4.257, -4.013], [-4.013, 4.257, -4.013], [-8.027, 9.932, -4.013], [0.0, 4.257, -4.013], [-6.02, 8.514, -4.013], [-6.02, 2.838, -4.013], [2.007, 2.838, -4.013], [-2.007, 2.838, -4.013], [-6.02, 7.095, -2.007], [-2.007, 7.095, -2.007], [-10.033, 7.095, -2.007], [-2.007, 1.419, -2.007], [-8.027, 5.676, -2.007], [-4.013, 5.676, -2.007], [0.0, 0.0, -2.007], [0.0, 5.676, -2.007], [-8.027, 4.257, 0.0], [-4.013, 4.257, 0.0], [-8.027, 9.932, 0.0], [0.0, 4.257, 0.0], [-6.02, 8.514, 0.0], [-6.02, 2.838, 0.0], [2.007, 2.838, 0.0], [-2.007, 2.838, 0.0], [-6.02, 7.095, 2.007], [-2.007, 7.095, 2.007], [-10.033, 7.095, 2.007], [-2.007, 1.419, 2.007], [-8.027, 5.676, 2.007], [-4.013, 5.676, 2.007], [0.0, 0.0, 2.007], [0.0, 5.676, 2.007], [-8.027, 4.257, 4.013], [-4.013, 4.257, 4.013], [-8.027, 9.932, 4.013], [0.0, 4.257, 4.013], [-6.02, 8.514, 4.013], [-6.02, 2.838, 4.013], [2.007, 2.838, 4.013], [-2.007, 2.838, 4.013], [-6.02, 7.095, 6.02], [-2.007, 7.095, 6.02], [-10.033, 7.095, 6.02], [-2.007, 1.419, 6.02], [-8.027, 5.676, 6.02], [-4.013, 5.676, 6.02], [0.0, 0.0, 6.02], [0.0, 5.676, 6.02], [-8.087, 9.814, 7.974], [-7.997, 4.222, 7.978], [-0.014, 4.236, 8.01], [-5.942, 2.902, 8.033], [-6.024, 8.514, 8.025], [-2.01, 2.831, 8.052], [-3.949, 4.355, 8.082], [-10.089, 8.389, 8.132], [-0.137, 5.731, 9.976], [-7.959, 5.576, 9.988], [-1.984, 1.312, 9.993], [-3.92, 5.961, 10.001], [-8.153, 11.049, 10.049], [-6.071, 7.154, 10.07], [-10.119, 6.79, 10.15], [-1.961, 7.513, 10.276], [0.618, 3.914, 11.525], [-7.442, 4.291, 12.065], [-1.224, 2.3, 12.144], [-3.849, 4.902, 12.187], [-5.443, 3.144, 12.261], [3.049, 4.409, 12.32], [-1.482, 4.815, 12.402], [-6.395, 7.841, 12.47], [-0.307, 6.847, 12.676], [-9.977, 6.382, 12.648], [-3.053, 3.042, 13.46], [-5.735, 5.563, 13.445], [-5.209, 9.682, 13.518], [-8.515, 8.093, 13.539], [-0.144, 0.699, 13.563], [0.698, 4.937, 13.673], [-4.477, 7.443, 14.698], [1.215, 2.644, 14.739], [-7.922, 5.891, 14.753], [-1.675, 5.015, 14.871], [-5.183, 3.409, 14.863], [-7.372, 9.97, 14.871], [1.802, 6.747, 14.957], [-2.382, 7.188, 16.098], [-5.188, 9.657, 16.115], [-5.786, 5.624, 16.124], [-2.968, 3.182, 16.16], [-8.677, 8.046, 16.138], [0.51, 4.781, 16.188], [-0.015, 0.781, 16.175], [2.706, 4.528, 17.444], [-9.893, 6.153, 17.433], [-0.201, 6.955, 17.446], [-0.749, 2.914, 17.45], [-7.058, 3.705, 17.431], [-3.632, 5.337, 17.438], [-6.464, 7.771, 17.376], [0.522, 4.806, 18.745], [-0.043, 0.742, 18.739], [-2.36, 7.23, 18.729], [-2.925, 3.175, 18.74], [-5.229, 9.654, 18.709], [-5.804, 5.604, 18.718], [-8.634, 8.043, 18.722], [1.212, 2.635, 20.024], [-7.395, 9.933, 20.029], [-1.66, 5.064, 20.035], [1.783, 6.689, 20.03], [-4.536, 7.503, 20.013], [-5.099, 3.442, 20.032], [-7.968, 5.878, 20.017], [0.518, 4.789, 21.337], [-0.065, 0.74, 21.332], [-2.356, 7.223, 21.315], [-2.915, 3.167, 21.334], [-5.217, 9.674, 21.309], [-5.778, 5.609, 21.306], [-8.665, 8.037, 21.326], [2.688, 4.519, 22.634], [-9.931, 6.165, 22.624], [-0.17, 6.948, 22.619], [-0.733, 2.897, 22.65], [-7.068, 3.715, 22.599], [-3.586, 5.326, 22.638], [-6.485, 7.782, 22.59]]}, "structure_relaxed_in_r2scan": {"lattice_angstrom": [[4.013, 5.676, 0.0], [-12.04, 5.676, 0.0], [-3.376, 0.059, 40.178]], "species": ["Ni", "Ni", "Ni", "Ni", "Ni", "Ni", "Ni", "Sb", "Sb", "Sb", "Sb", "Sb", "Sb", "Sb", "Ni", "Ni", "Ni", "Ni", "Ni", "Ni", "Ge", "Ge", "Ge", "Ni", "Ge", "Ni", "Ge", "Ge", "Ni", "Ge", "Ge", "Ge", "Ge", "Ge", "Ge", "Ge", "Ge", "Ge", "Ge", "Ge", "Ge", "Ge", "Ge", "Ge", "Ge", "Ge", "Ge", "Ge", "Ge", "Ge", "Ge", "Ge", "Ge", "Ge", "Ge", "Ge", "Ge", "Ge", "Ge", "Ge", "Ge", "Ge", "Ge", "Ge", "Ge", "Ge", "Ge", "Ge", "Ge", "Ge", "Ge", "Ge", "Ge", "Ge", "Ge", "Ge", "Ge", "Ge", "Ge", "Ge", "Ge", "Ge", "Ge", "Ge", "Ge", "Ge", "Ge", "Ge", "Ge", "Ge", "Ge", "Ge", "Ge", "Ge", "Ge", "Ge", "Ge", "Ge", "Ge", "Ge", "Ge", "Ge", "Ge", "Ge", "Ge", "Ge", "Ge", "Ge", "Ge", "Ge", "Ge", "Ge", "Ge", "Ge", "Ge", "Ge", "Ge", "Ge", "Ge", "Ge", "Ge", "Ge", "Ge", "Ni", "Ge", "Ni", "Ge", "Ge", "Ge", "Ni", "Ni", "Ni", "Ni", "Ni", "Ni", "Sb", "Sb", "Sb", "Sb", "Sb", "Sb", "Sb", "Ni", "Ni", "Ni", "Ni", "Ni", "Ni", "Ni", "Sb", "Sb", "Sb", "Sb", "Sb", "Sb", "Sb", "Ni", "Ni", "Ni", "Ni", "Ni", "Ni", "Ni", "Sb", "Sb", "Sb", "Sb", "Sb", "Sb", "Sb", "Ni", "Ni", "Ni", "Ni", "Ni", "Ni", "Ni", "Sb", "Sb", "Sb", "Sb", "Sb", "Sb", "Sb"], "cartesian_positions_angstrom": [[-2.41, 5.542, -16.316], [-2.994, 1.496, -16.272], [-5.923, 3.957, -16.288], [-8.684, 6.356, -16.263], [0.475, 3.098, -16.236], [-5.271, 7.988, -16.234], [-8.142, 10.396, -16.202], [-4.569, 5.765, -15.014], [-1.715, 3.404, -14.974], [-1.186, 7.452, -15.002], [-10.923, 6.566, -14.933], [-7.444, 8.263, -14.862], [1.758, 4.988, -14.892], [-8.115, 4.212, -14.852], [-3.009, 1.477, -13.715], [-2.279, 5.586, -13.706], [-8.711, 6.474, -13.688], [-5.848, 3.865, -13.706], [-5.158, 7.838, -13.622], [0.463, 3.184, -13.614], [-3.683, 3.54, -12.691], [-0.197, 5.229, -12.6], [-6.652, 6.049, -12.616], [-11.144, 6.583, -12.472], [-2.846, 7.674, -12.387], [-4.377, 5.67, -12.423], [-9.56, 8.333, -12.378], [-1.184, 1.871, -12.34], [-7.974, 4.143, -12.258], [-7.868, 10.099, -11.912], [-5.871, 8.737, -11.577], [-8.067, 5.432, -10.187], [0.018, 5.771, -10.155], [-9.96, 7.036, -10.122], [-4.056, 5.648, -10.079], [-2.065, 7.103, -10.051], [-1.946, 1.483, -9.993], [0.007, 0.012, -9.832], [-6.087, 7.005, -9.83], [0.028, 4.304, -8.108], [2.002, 2.807, -8.084], [-4.036, 4.254, -8.051], [-2.018, 8.509, -8.03], [-8.035, 4.233, -8.023], [-1.995, 2.901, -8.006], [-8.035, 9.878, -7.923], [-6.044, 8.522, -7.936], [-6.02, 7.095, -6.02], [-2.007, 7.095, -6.02], [-10.033, 7.095, -6.02], [-2.007, 1.419, -6.02], [-8.027, 5.676, -6.02], [-4.013, 5.676, -6.02], [0.0, 0.0, -6.02], [0.0, 5.676, -6.02], [-8.027, 4.257, -4.013], [-4.013, 4.257, -4.013], [-8.027, 9.932, -4.013], [0.0, 4.257, -4.013], [-6.02, 8.514, -4.013], [-6.02, 2.838, -4.013], [2.007, 2.838, -4.013], [-2.007, 2.838, -4.013], [-6.02, 7.095, -2.007], [-2.007, 7.095, -2.007], [-10.033, 7.095, -2.007], [-2.007, 1.419, -2.007], [-8.027, 5.676, -2.007], [-4.013, 5.676, -2.007], [0.0, 0.0, -2.007], [0.0, 5.676, -2.007], [-8.027, 4.257, 0.0], [-4.013, 4.257, 0.0], [-8.027, 9.932, 0.0], [0.0, 4.257, 0.0], [-6.02, 8.514, 0.0], [-6.02, 2.838, 0.0], [2.007, 2.838, 0.0], [-2.007, 2.838, 0.0], [-6.02, 7.095, 2.007], [-2.007, 7.095, 2.007], [-10.033, 7.095, 2.007], [-2.007, 1.419, 2.007], [-8.027, 5.676, 2.007], [-4.013, 5.676, 2.007], [0.0, 0.0, 2.007], [0.0, 5.676, 2.007], [-8.027, 4.257, 4.013], [-4.013, 4.257, 4.013], [-8.027, 9.932, 4.013], [0.0, 4.257, 4.013], [-6.02, 8.514, 4.013], [-6.02, 2.838, 4.013], [2.007, 2.838, 4.013], [-2.007, 2.838, 4.013], [-6.02, 7.095, 6.02], [-2.007, 7.095, 6.02], [-10.033, 7.095, 6.02], [-2.007, 1.419, 6.02], [-8.027, 5.676, 6.02], [-4.013, 5.676, 6.02], [0.0, 0.0, 6.02], [0.0, 5.676, 6.02], [-8.078, 9.814, 7.971], [-7.988, 4.21, 7.958], [0.006, 4.26, 7.99], [-5.938, 2.892, 8.019], [-6.015, 8.515, 8.017], [-1.99, 2.858, 8.029], [-3.954, 4.346, 8.06], [-10.083, 8.395, 8.129], [-0.065, 5.787, 9.915], [-7.94, 5.552, 9.97], [-1.945, 1.374, 9.982], [-3.921, 5.927, 9.991], [-8.17, 11.056, 10.042], [-6.066, 7.139, 10.049], [-10.107, 6.752, 10.119], [-1.955, 7.476, 10.236], [0.594, 3.987, 11.491], [-7.432, 4.302, 12.066], [-1.186, 2.341, 12.149], [-3.848, 4.882, 12.193], [-5.453, 3.113, 12.238], [3.012, 4.438, 12.289], [-1.522, 4.79, 12.503], [-6.415, 7.83, 12.441], [-0.333, 6.813, 12.677], [-10.02, 6.428, 12.61], [-3.072, 3.021, 13.522], [-5.751, 5.557, 13.453], [-5.232, 9.679, 13.508], [-8.542, 8.115, 13.548], [-0.153, 0.712, 13.6], [0.706, 4.949, 13.691], [-4.48, 7.434, 14.662], [1.188, 2.643, 14.743], [-7.95, 5.894, 14.712], [-1.698, 5.031, 14.913], [-5.205, 3.409, 14.856], [-7.391, 9.972, 14.86], [1.788, 6.746, 14.971], [-2.399, 7.215, 16.115], [-5.176, 9.664, 16.088], [-5.798, 5.628, 16.111], [-2.975, 3.196, 16.178], [-8.676, 8.053, 16.124], [0.503, 4.766, 16.182], [-0.015, 0.784, 16.188], [2.71, 4.525, 17.443], [-9.883, 6.156, 17.419], [-0.192, 6.962, 17.453], [-0.74, 2.914, 17.463], [-7.06, 3.716, 17.444], [-3.632, 5.339, 17.445], [-6.447, 7.783, 17.352], [0.526, 4.812, 18.75], [-0.044, 0.737, 18.754], [-2.361, 7.233, 18.737], [-2.929, 3.179, 18.753], [-5.236, 9.644, 18.718], [-5.809, 5.608, 18.716], [-8.635, 8.035, 18.724], [1.205, 2.637, 20.036], [-7.404, 9.927, 20.032], [-1.669, 5.058, 20.044], [1.766, 6.686, 20.032], [-4.554, 7.501, 20.013], [-5.11, 3.438, 20.038], [-7.978, 5.872, 20.02], [0.516, 4.798, 21.344], [-0.078, 0.744, 21.336], [-2.363, 7.228, 21.312], [-2.909, 3.168, 21.341], [-5.216, 9.673, 21.323], [-5.78, 5.604, 21.309], [-8.654, 8.044, 21.327], [2.697, 4.524, 22.637], [-9.916, 6.187, 22.623], [-0.174, 6.953, 22.632], [-0.72, 2.904, 22.667], [-7.055, 3.711, 22.609], [-3.57, 5.314, 22.655], [-6.471, 7.776, 22.6]]}}], "notes_on_the_results": {"notes": ["at hole barriers under 0.02 eV the Fermi level is inside r²SCAN's own valence band, whose holes may hold the barrier up", "the search could add or remove atoms at the chemical potentials given, as if from a reservoir, and the interface energy includes what that gained; had the two crystals been their only source, with pure elements left over, the same cells would give 1.10 J/m², or less if those elements reacted in turn"]}, "run_times": ["structure search with the learned potential PET-MAD (184 atoms): 841 s on 16 vCPUs (AMD EPYC).", "r²SCAN relaxation in our DFT code (184 atoms): 143 s on 60 vCPUs (AMD EPYC).", "r²SCAN single point in our DFT code (184 atoms): 396 s on 60 vCPUs (AMD EPYC)."]}